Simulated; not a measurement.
{"material": "amorphous Be₀.₈Ta₀.₂O₁.₃ on GaN", "family": "amorphous insulators on GaN and silicon carbide", "design": {"channel": "GaN", "host": "Be", "guest": "Ta", "share": 0.2, "nitrogen": 0}, "what": "one periodic stack of amorphous Be₀.₈Ta₀.₂O₁.₃ and GaN(0001), with two interfaces", "formula": "Be48Ga120Ta12H18N120O87", "method": "Quenched from the melt with the learned potential PET-MAD, and partly relaxed in r²SCAN with the channel's inner planes held. The barriers use this stack's line-up, HSE06 edges for the channel, and dielectric-dependent PBE0 edges for the vibrating glass. The channel is two mirrored halves, whose backs are capped with hydrogen and face each other across a gap.", "check_against_measurements": {"summary": "Barriers for holes were compared with 18 photoemission values from three groups, mostly of simple oxides on GaN. A change of insulator within one group's values was 0.63 eV off, against 1.03 eV for predicting no change, but among the metal oxides alone it was hardly better than predicting no change. Barriers for electrons failed the same check (1.6 eV off, no better than no change), and oxynitrides, the interface's own dipole and the other properties are unchecked.", "properties": {"barrier for holes": {"bar": "missed, with an error in a change of 0.63 eV, where 0.5 was allowed and predicting no change gives 1.03", "least_change_taken_as_resolved": "0.65 eV"}}, "failed": {"barrier for electrons": "an error in a change of 1.63 eV, against a bar of 0.50 and 1.60 for predicting no change"}}, "known_limit": "Against 12 measured cases on GaN and SiC, ten of this method's conduction edges were within about 0.8 eV, as often high as low. MgO's was about 3 eV too low, and that of an oxide of Al and Ti 1.5 eV too high. So a change in the barrier for electrons between insulators was no better than predicting none.", "caveats": ["By our own rule, a cell is partly crystallised if its cations' strongest Bragg peak is over half a perfect crystal's. Glassy ones have 0.15 to 0.4 of it, and some lie between.", "The hybrid's gaps of these glasses can miss those of real films by about 2 eV either way. Silica's is 9.9 eV against a measured 8.9 (Afanas'ev and Stesmans, 2000), and MgO's barriers on GaN are 2.3 eV for holes and 0.1 for electrons, against a measured 1.2 and 2.8 (Supardan and colleagues, 2019)."], "quench_ps": 14.1, "partly_crystallised": false, "strongest_bragg_peak_of_the_cations": 0.138, "barriers_ev": {"electrons": 1.81, "holes": 1.977}, "r2scan_gap_at_one_k_point_ev": 2.134, "largest_force_left_ev_angstrom": 0.135, "structure_from_learned_potential": {"lattice_angstrom": [[9.567, 5.524, 0.0], [-9.567, 5.524, 0.0], [0.0, 0.0, 45.12]], "sites_fractional": [["Ga", 0.0045, 0.497, 0.6239], ["Ga", 0.1654, 0.8319, 0.6214], ["Ga", 0.0027, 0.0051, 0.619], ["Ga", 0.1648, 0.3329, 0.6209], ["Ga", 0.3392, 0.6737, 0.6223], ["Ga", 0.3367, 0.1715, 0.6215], ["Ga", 0.506, 0.5047, 0.6211], ["Ga", 0.6715, 0.8524, 0.6199], ["Ga", 0.498, 0.0019, 0.6214], ["Ga", 0.6709, 0.3329, 0.6271], ["Ga", 0.8314, 0.6755, 0.6228], ["Ga", 0.8317, 0.1762, 0.6196], ["N", 0.1688, 0.6671, 0.6078], ["N", 0.3292, 0.0002, 0.6078], ["N", 0.172, 0.1708, 0.6066], ["N", 0.3356, 0.5034, 0.6095], ["N", 0.4984, 0.837, 0.6062], ["N", 0.506, 0.3372, 0.6081], ["N", 0.6673, 0.6786, 0.6073], ["N", 0.8401, 0.0123, 0.6061], ["N", 0.6593, 0.1669, 0.6067], ["N", 0.8363, 0.5063, 0.6115], ["N", 0.0008, 0.8349, 0.6075], ["N", 0.004, 0.3376, 0.6057], ["Ga", 0.1667, 0.6661, 0.5647], ["Ga", 0.3328, 1.0, 0.5645], ["Ga", 0.1682, 0.1676, 0.5639], ["Ga", 0.3337, 0.5008, 0.565], ["Ga", 0.4993, 0.8337, 0.5637], ["Ga", 0.5016, 0.3334, 0.565], ["Ga", 0.6669, 0.6683, 0.5643], ["Ga", 0.8341, 0.0018, 0.5634], ["Ga", 0.6649, 0.1671, 0.5643], ["Ga", 0.8334, 0.5, 0.5663], ["Ga", 0.0001, 0.8327, 0.5642], ["Ga", 0.0007, 0.3344, 0.5636], ["N", 0.0, 0.5, 0.5501], ["N", 0.1667, 0.8333, 0.5501], ["N", 0.0, 0.0, 0.5501], ["N", 0.1667, 0.3333, 0.5501], ["N", 0.3333, 0.6667, 0.5501], ["N", 0.3333, 0.1667, 0.5501], ["N", 0.5, 0.5, 0.5501], ["N", 0.6667, 0.8333, 0.5501], ["N", 0.5, 0.0, 0.5501], ["N", 0.6667, 0.3333, 0.5501], ["N", 0.8333, 0.6667, 0.5501], ["N", 0.8333, 0.1667, 0.5501], ["Ga", 0.0, 0.5, 0.5067], ["Ga", 0.1667, 0.8333, 0.5067], ["Ga", 0.0, 0.0, 0.5067], ["Ga", 0.1667, 0.3333, 0.5067], ["Ga", 0.3333, 0.6667, 0.5067], ["Ga", 0.3333, 0.1667, 0.5067], ["Ga", 0.5, 0.5, 0.5067], ["Ga", 0.6667, 0.8333, 0.5067], ["Ga", 0.5, 0.0, 0.5067], ["Ga", 0.6667, 0.3333, 0.5067], ["Ga", 0.8333, 0.6667, 0.5067], ["Ga", 0.8333, 0.1667, 0.5067], ["N", 0.1667, 0.6667, 0.4925], ["N", 0.3333, 1.0, 0.4925], ["N", 0.1667, 0.1667, 0.4925], ["N", 0.3333, 0.5, 0.4925], ["N", 0.5, 0.8333, 0.4925], ["N", 0.5, 0.3333, 0.4925], ["N", 0.6667, 0.6667, 0.4925], ["N", 0.8333, 1.0, 0.4925], ["N", 0.6667, 0.1667, 0.4925], ["N", 0.8333, 0.5, 0.4925], ["N", 0.0, 0.8333, 0.4925], ["N", 1.0, 0.3333, 0.4925], ["Ga", 0.1667, 0.6667, 0.4492], ["Ga", 0.3333, 1.0, 0.4492], ["Ga", 0.1667, 0.1667, 0.4492], ["Ga", 0.3333, 0.5, 0.4492], ["Ga", 0.5, 0.8333, 0.4492], ["Ga", 0.5, 0.3333, 0.4492], ["Ga", 0.6667, 0.6667, 0.4492], ["Ga", 0.8333, 1.0, 0.4492], ["Ga", 0.6667, 0.1667, 0.4492], ["Ga", 0.8333, 0.5, 0.4492], ["Ga", 0.0, 0.8333, 0.4492], ["Ga", 1.0, 0.3333, 0.4492], ["N", 0.0, 0.5, 0.435], ["N", 0.1667, 0.8333, 0.435], ["N", 0.0, 0.0, 0.435], ["N", 0.1667, 0.3333, 0.435], ["N", 0.3333, 0.6667, 0.435], ["N", 0.3333, 0.1667, 0.435], ["N", 0.5, 0.5, 0.435], ["N", 0.6667, 0.8333, 0.435], ["N", 0.5, 0.0, 0.435], ["N", 0.6667, 0.3333, 0.435], ["N", 0.8333, 0.6667, 0.435], ["N", 0.8333, 0.1667, 0.435], ["Ga", 0.0, 0.5, 0.3916], ["Ga", 0.1667, 0.8333, 0.3916], ["Ga", 0.0, 0.0, 0.3916], ["Ga", 0.1667, 0.3333, 0.3916], ["Ga", 0.3333, 0.6667, 0.3916], ["Ga", 0.3333, 0.1667, 0.3916], ["Ga", 0.5, 0.5, 0.3916], ["Ga", 0.6667, 0.8333, 0.3916], ["Ga", 0.5, 0.0, 0.3916], ["Ga", 0.6667, 0.3333, 0.3916], ["Ga", 0.8333, 0.6667, 0.3916], ["Ga", 0.8333, 0.1667, 0.3916], ["N", 0.1667, 0.6667, 0.3774], ["N", 0.3333, 1.0, 0.3774], ["N", 0.1667, 0.1667, 0.3774], ["N", 0.3333, 0.5, 0.3774], ["N", 0.5, 0.8333, 0.3774], ["N", 0.5, 0.3333, 0.3774], ["N", 0.6667, 0.6667, 0.3774], ["N", 0.8333, 1.0, 0.3774], ["N", 0.6667, 0.1667, 0.3774], ["N", 0.8333, 0.5, 0.3774], ["N", 0.0, 0.8333, 0.3774], ["N", 1.0, 0.3333, 0.3774], ["H", 0.3333, 1.0, 0.3548], ["H", 0.1667, 0.1667, 0.3548], ["H", 0.3333, 0.5, 0.3548], ["H", 0.5, 0.8333, 0.3548], ["H", 0.6667, 0.6667, 0.3548], ["H", 0.6667, 0.1667, 0.3548], ["H", 0.8333, 0.5, 0.3548], ["H", 0.0, 0.8333, 0.3548], ["H", 1.0, 0.3333, 0.3548], ["Ga", 0.9966, 0.4963, 0.0026], ["Ga", 0.1663, 0.8264, 0.9999], ["Ga", 0.0028, 0.9997, 0.0005], ["Ga", 0.1687, 0.3337, 0.0077], ["Ga", 0.3303, 0.6646, 0.9985], ["Ga", 0.3359, 0.1667, 0.0017], ["Ga", 0.506, 0.4985, 0.0016], ["Ga", 0.6705, 0.837, 0.9955], ["Ga", 0.5041, 0.0032, 0.9995], ["Ga", 0.6714, 0.3302, 0.9986], ["Ga", 0.8363, 0.6604, 0.9994], ["Ga", 0.8343, 0.1649, 0.9983], ["N", 0.1669, 0.6624, 0.0158], ["N", 0.3333, 0.9973, 0.0135], ["N", 0.1676, 0.1658, 0.0156], ["N", 0.3376, 0.5009, 0.0141], ["N", 0.5008, 0.8309, 0.0118], ["N", 0.5045, 0.3307, 0.0146], ["N", 0.6708, 0.6711, 0.0123], ["N", 0.8349, 0.9979, 0.0135], ["N", 0.6718, 0.1665, 0.0149], ["N", 0.8299, 0.4938, 0.0163], ["N", 0.002, 0.8333, 0.0136], ["N", 0.9995, 0.3281, 0.0149], ["Ga", 0.167, 0.6665, 0.058], ["Ga", 0.3336, 0.9988, 0.0572], ["Ga", 0.1664, 0.1648, 0.0589], ["Ga", 0.3355, 0.5024, 0.0582], ["Ga", 0.501, 0.8333, 0.0561], ["Ga", 0.5019, 0.333, 0.0576], ["Ga", 0.6687, 0.6693, 0.0565], ["Ga", 0.8327, 0.9995, 0.0567], ["Ga", 0.6678, 0.1674, 0.0573], ["Ga", 0.832, 0.4989, 0.0582], ["Ga", 0.0002, 0.8328, 0.0571], ["Ga", 0.9975, 0.3321, 0.0585], ["N", 0.0, 0.5, 0.0717], ["N", 0.1667, 0.8333, 0.0717], ["N", 0.0, 0.0, 0.0717], ["N", 0.1667, 0.3333, 0.0717], ["N", 0.3333, 0.6667, 0.0717], ["N", 0.3333, 0.1667, 0.0717], ["N", 0.5, 0.5, 0.0717], ["N", 0.6667, 0.8333, 0.0717], ["N", 0.5, 0.0, 0.0717], ["N", 0.6667, 0.3333, 0.0717], ["N", 0.8333, 0.6667, 0.0717], ["N", 0.8333, 0.1667, 0.0717], ["Ga", 0.0, 0.5, 0.1151], ["Ga", 0.1667, 0.8333, 0.1151], ["Ga", 0.0, 0.0, 0.1151], ["Ga", 0.1667, 0.3333, 0.1151], ["Ga", 0.3333, 0.6667, 0.1151], ["Ga", 0.3333, 0.1667, 0.1151], ["Ga", 0.5, 0.5, 0.1151], ["Ga", 0.6667, 0.8333, 0.1151], ["Ga", 0.5, 0.0, 0.1151], ["Ga", 0.6667, 0.3333, 0.1151], ["Ga", 0.8333, 0.6667, 0.1151], ["Ga", 0.8333, 0.1667, 0.1151], ["N", 0.1667, 0.6667, 0.1293], ["N", 0.3333, 1.0, 0.1293], ["N", 0.1667, 0.1667, 0.1293], ["N", 0.3333, 0.5, 0.1293], ["N", 0.5, 0.8333, 0.1293], ["N", 0.5, 0.3333, 0.1293], ["N", 0.6667, 0.6667, 0.1293], ["N", 0.8333, 1.0, 0.1293], ["N", 0.6667, 0.1667, 0.1293], ["N", 0.8333, 0.5, 0.1293], ["N", 0.0, 0.8333, 0.1293], ["N", 1.0, 0.3333, 0.1293], ["Ga", 0.1667, 0.6667, 0.1727], ["Ga", 0.3333, 1.0, 0.1727], ["Ga", 0.1667, 0.1667, 0.1727], ["Ga", 0.3333, 0.5, 0.1727], ["Ga", 0.5, 0.8333, 0.1727], ["Ga", 0.5, 0.3333, 0.1727], ["Ga", 0.6667, 0.6667, 0.1727], ["Ga", 0.8333, 1.0, 0.1727], ["Ga", 0.6667, 0.1667, 0.1727], ["Ga", 0.8333, 0.5, 0.1727], ["Ga", 0.0, 0.8333, 0.1727], ["Ga", 1.0, 0.3333, 0.1727], ["N", 0.0, 0.5, 0.1869], ["N", 0.1667, 0.8333, 0.1869], ["N", 0.0, 0.0, 0.1869], ["N", 0.1667, 0.3333, 0.1869], ["N", 0.3333, 0.6667, 0.1869], ["N", 0.3333, 0.1667, 0.1869], ["N", 0.5, 0.5, 0.1869], ["N", 0.6667, 0.8333, 0.1869], ["N", 0.5, 0.0, 0.1869], ["N", 0.6667, 0.3333, 0.1869], ["N", 0.8333, 0.6667, 0.1869], ["N", 0.8333, 0.1667, 0.1869], ["Ga", 0.0, 0.5, 0.2302], ["Ga", 0.1667, 0.8333, 0.2302], ["Ga", 0.0, 0.0, 0.2302], ["Ga", 0.1667, 0.3333, 0.2302], ["Ga", 0.3333, 0.6667, 0.2302], ["Ga", 0.3333, 0.1667, 0.2302], ["Ga", 0.5, 0.5, 0.2302], ["Ga", 0.6667, 0.8333, 0.2302], ["Ga", 0.5, 0.0, 0.2302], ["Ga", 0.6667, 0.3333, 0.2302], ["Ga", 0.8333, 0.6667, 0.2302], ["Ga", 0.8333, 0.1667, 0.2302], ["N", 0.1667, 0.6667, 0.2444], ["N", 0.3333, 1.0, 0.2444], ["N", 0.1667, 0.1667, 0.2444], ["N", 0.3333, 0.5, 0.2444], ["N", 0.5, 0.8333, 0.2444], ["N", 0.5, 0.3333, 0.2444], ["N", 0.6667, 0.6667, 0.2444], ["N", 0.8333, 1.0, 0.2444], ["N", 0.6667, 0.1667, 0.2444], ["N", 0.8333, 0.5, 0.2444], ["N", 0.0, 0.8333, 0.2444], ["N", 1.0, 0.3333, 0.2444], ["H", 0.3333, 1.0, 0.267], ["H", 0.1667, 0.1667, 0.267], ["H", 0.3333, 0.5, 0.267], ["H", 0.5, 0.8333, 0.267], ["H", 0.6667, 0.6667, 0.267], ["H", 0.6667, 0.1667, 0.267], ["H", 0.8333, 0.5, 0.267], ["H", 0.0, 0.8333, 0.267], ["H", 1.0, 0.3333, 0.267], ["O", 0.8424, 0.4558, 0.8319], ["Be", 0.5213, 0.3766, 0.6773], ["O", 0.5551, 0.5252, 0.7902], ["Be", 0.0081, 0.9499, 0.9224], ["O", 0.963, 0.874, 0.7091], ["O", 0.4724, 0.4256, 0.841], ["O", 0.7477, 0.9237, 0.7962], ["O", 0.2451, 0.0245, 0.7655], ["O", 0.9721, 0.755, 0.7614], ["O", 0.0231, 0.8158, 0.9164], ["Be", 0.1917, 0.4202, 0.7892], ["O", 0.0324, 0.1811, 0.8822], ["Be", 0.8456, 0.4718, 0.9495], ["O", 0.2349, 0.3066, 0.928], ["O", 0.2814, 0.2899, 0.7563], ["O", 0.8843, 0.3229, 0.8909], ["O", 0.9559, 0.3066, 0.7002], ["O", 0.2628, 0.199, 0.8149], ["Be", 0.1706, 0.2124, 0.8961], ["O", 0.1482, 0.6318, 0.9165], ["Ta", 0.0103, 0.5397, 0.8864], ["O", 0.9579, 0.6648, 0.8664], ["Be", 0.0434, 0.0261, 0.7202], ["Be", 0.52, 0.0734, 0.8464], ["Ta", 0.9163, 0.5638, 0.7477], ["Be", 0.6238, 0.7594, 0.7269], ["Be", 0.305, 0.6837, 0.9277], ["Be", 0.1752, 0.1453, 0.9449], ["O", 0.0029, 0.0055, 0.6596], ["Ta", 0.1584, 0.1354, 0.7817], ["Ta", 0.4731, 0.5822, 0.8208], ["O", 0.2795, 0.6293, 0.9595], ["O", 0.36, 0.0763, 0.71], ["O", 0.0713, 0.6409, 0.7195], ["O", 0.6614, 0.0997, 0.7049], ["O", 0.8639, 0.7115, 0.817], ["Be", 0.2381, 0.5551, 0.8524], ["O", 0.0057, 0.9567, 0.8049], ["O", 0.6995, 0.8867, 0.9544], ["Be", 0.1697, 0.8431, 0.9303], ["O", 0.5832, 0.0274, 0.8144], ["O", 0.5437, 0.044, 0.9604], ["O", 0.2652, 0.4959, 0.819], ["O", 0.4728, 0.7398, 0.7967], ["Ta", 0.1961, 0.6869, 0.6868], ["O", 0.8132, 0.727, 0.6617], ["Ta", 0.3258, 0.0765, 0.8864], ["Be", 0.8766, 0.6698, 0.9296], ["O", 0.4335, 0.1586, 0.8498], ["O", 0.0907, 0.519, 0.6624], ["O", 0.504, 0.4778, 0.9613], ["Ta", 0.8307, 0.8772, 0.8305], ["Be", 0.6581, 0.6621, 0.6725], ["O", 0.5505, 0.5151, 0.6608], ["O", 0.6275, 0.7619, 0.8944], ["O", 0.1255, 0.2916, 0.6603], ["O", 0.6441, 0.7255, 0.8369], ["O", 0.8098, 0.0271, 0.8499], ["Be", 0.8938, 0.3967, 0.8064], ["O", 0.8763, 0.5271, 0.9152], ["Ta", 0.3421, 0.4452, 0.7299], ["Ta", 0.4243, 0.3484, 0.9321], ["O", 0.8319, 0.1408, 0.9577], ["Be", 0.9289, 0.8636, 0.6766], ["O", 0.619, 0.292, 0.8014], ["O", 0.8278, 0.2913, 0.6504], ["O", 0.3939, 0.5833, 0.8657], ["Be", 0.6661, 0.047, 0.7392], ["O", 0.0689, 0.2575, 0.7853], ["Be", 0.732, 0.8255, 0.9218], ["Be", 0.8169, 0.9603, 0.763], ["Be", 0.417, 0.4411, 0.8722], ["O", 0.3519, 0.8407, 0.7095], ["O", 0.2014, 0.6779, 0.8574], ["Be", 0.3437, 0.6868, 0.7742], ["O", 0.162, 0.0722, 0.9117], ["O", 0.3145, 0.1858, 0.9621], ["O", 0.6732, 0.9479, 0.655], ["Be", 0.0948, 0.1519, 0.6737], ["Be", 0.1001, 0.3904, 0.6823], ["O", 0.1547, 0.1522, 0.7043], ["Be", 0.3105, 0.1882, 0.6992], ["Be", 0.7, 0.3161, 0.8325], ["O", 0.4802, 0.2168, 0.9169], ["O", 0.4729, 0.0035, 0.6623], ["O", 0.5895, 0.8839, 0.7298], ["O", 0.2745, 0.5268, 0.7638], ["Be", 0.91, 0.0267, 0.8803], ["O", 0.5217, 0.5955, 0.7374], ["O", 0.7574, 0.6968, 0.9233], ["O", 0.3043, 0.7992, 0.7663], ["O", 0.7512, 0.7852, 0.7494], ["Ta", 0.7848, 0.2848, 0.6914], ["Be", 0.3723, 0.2587, 0.8408], ["Be", 0.9058, 0.1998, 0.7806], ["O", 0.6803, 0.1932, 0.8547], ["O", 0.1051, 0.4412, 0.8688], ["Be", 0.9678, 0.8068, 0.7933], ["Be", 0.0189, 0.8232, 0.8782], ["Be", 0.8826, 0.6107, 0.837], ["O", 0.4262, 0.9553, 0.8694], ["O", 0.3195, 0.948, 0.9172], ["Be", 0.8714, 0.0287, 0.9471], ["O", 0.5419, 0.0778, 0.7588], ["O", 0.8072, 0.4289, 0.7181], ["Be", 0.0023, 0.297, 0.8794], ["Be", 0.4801, 0.7156, 0.8875], ["O", 0.6126, 0.7498, 0.6912], ["O", 0.1525, 0.7952, 0.663], ["O", 0.2381, 0.4895, 0.7035], ["O", 0.8763, 0.9721, 0.9145], ["Be", 0.5916, 0.1426, 0.7908], ["Be", 0.4595, 0.9377, 0.9047], ["Ta", 0.3537, 0.9632, 0.7453], ["O", 0.6894, 0.3272, 0.9574], ["O", 0.6349, 0.3294, 0.6691], ["O", 0.514, 0.4823, 0.9005], ["O", 0.3095, 0.2586, 0.8769], ["Be", 0.6278, 0.4284, 0.7864], ["O", 0.181, 0.9126, 0.8665], ["O", 0.8574, 0.6168, 0.9626], ["O", 0.9343, 0.8994, 0.8662], ["O", 0.3525, 0.1755, 0.6626], ["O", 0.4202, 0.3525, 0.705], ["O", 0.0212, 0.0346, 0.9589], ["O", 0.7281, 0.5234, 0.761], ["O", 0.9592, 0.4798, 0.7775], ["Be", 0.267, 0.8317, 0.862], ["Be", 0.7517, 0.1203, 0.8324], ["O", 0.3751, 0.7251, 0.6638], ["Be", 0.5851, 0.1811, 0.9391], ["Be", 0.9113, 0.8372, 0.7416], ["Be", 0.6727, 0.0398, 0.9455], ["Ta", 0.5436, 0.8875, 0.6866], ["Be", 0.1241, 0.6186, 0.9529], ["Be", 0.6485, 0.6167, 0.7602], ["Be", 0.5924, 0.8948, 0.8013], ["Be", 0.7317, 0.2022, 0.8886], ["O", 0.9895, 0.4825, 0.9626], ["O", 0.6338, 0.0904, 0.9124], ["O", 0.1577, 0.7796, 0.961], ["O", 0.844, 0.2398, 0.808], ["O", 0.4231, 0.7827, 0.9088], ["O", 0.9857, 0.0111, 0.7526], ["Be", 0.6383, 0.6345, 0.9028], ["O", 0.8059, 0.0991, 0.7563], ["Be", 0.4031, 0.0781, 0.6771]]}, "structure_after_r2scan": {"lattice_angstrom": [[9.567, 5.524, 0.0], [-9.567, 5.524, 0.0], [0.0, 0.0, 45.12]], "sites_fractional": [["Ga", 0.003, 0.4956, 0.6236], ["Ga", 0.1636, 0.8305, 0.621], ["Ga", 0.0009, 0.0034, 0.6191], ["Ga", 0.1626, 0.3309, 0.6209], ["Ga", 0.3372, 0.6717, 0.6222], ["Ga", 0.3336, 0.1681, 0.6214], ["Ga", 0.5042, 0.5026, 0.6213], ["Ga", 0.6692, 0.8509, 0.6199], ["Ga", 0.4958, 0.9999, 0.6212], ["Ga", 0.6684, 0.3307, 0.6269], ["Ga", 0.8301, 0.6738, 0.6227], ["Ga", 0.8294, 0.1741, 0.6197], ["N", 0.1676, 0.6658, 0.6078], ["N", 0.3277, 0.9983, 0.6075], ["N", 0.1697, 0.169, 0.6066], ["N", 0.3338, 0.5015, 0.6096], ["N", 0.4964, 0.8352, 0.6062], ["N", 0.5034, 0.335, 0.6083], ["N", 0.6657, 0.6771, 0.6075], ["N", 0.8382, 0.0107, 0.6062], ["N", 0.6575, 0.1653, 0.6066], ["N", 0.8345, 0.5044, 0.6115], ["N", 0.9991, 0.8335, 0.6074], ["N", 0.0018, 0.336, 0.6058], ["Ga", 0.1667, 0.6661, 0.5646], ["Ga", 0.3327, 0.9998, 0.5644], ["Ga", 0.1678, 0.1674, 0.5639], ["Ga", 0.3334, 0.5004, 0.565], ["Ga", 0.499, 0.8336, 0.5637], ["Ga", 0.5012, 0.3331, 0.5651], ["Ga", 0.6666, 0.6682, 0.5643], ["Ga", 0.834, 0.0018, 0.5635], ["Ga", 0.6647, 0.1669, 0.5642], ["Ga", 0.8331, 0.4998, 0.5662], ["Ga", 0.9999, 0.8327, 0.5642], ["Ga", 0.0005, 0.3342, 0.5636], ["N", 0.0, 0.5, 0.5501], ["N", 0.1667, 0.8333, 0.5501], ["N", 0.0, 0.0, 0.5501], ["N", 0.1667, 0.3333, 0.5501], ["N", 0.3333, 0.6667, 0.5501], ["N", 0.3333, 0.1667, 0.5501], ["N", 0.5, 0.5, 0.5501], ["N", 0.6667, 0.8333, 0.5501], ["N", 0.5, 0.0, 0.5501], ["N", 0.6667, 0.3333, 0.5501], ["N", 0.8333, 0.6667, 0.5501], ["N", 0.8333, 0.1667, 0.5501], ["Ga", 0.0, 0.5, 0.5067], ["Ga", 0.1667, 0.8333, 0.5067], ["Ga", 0.0, 0.0, 0.5067], ["Ga", 0.1667, 0.3333, 0.5067], ["Ga", 0.3333, 0.6667, 0.5067], ["Ga", 0.3333, 0.1667, 0.5067], ["Ga", 0.5, 0.5, 0.5067], ["Ga", 0.6667, 0.8333, 0.5067], ["Ga", 0.5, 0.0, 0.5067], ["Ga", 0.6667, 0.3333, 0.5067], ["Ga", 0.8333, 0.6667, 0.5067], ["Ga", 0.8333, 0.1667, 0.5067], ["N", 0.1667, 0.6667, 0.4925], ["N", 0.3333, 1.0, 0.4925], ["N", 0.1667, 0.1667, 0.4925], ["N", 0.3333, 0.5, 0.4925], ["N", 0.5, 0.8333, 0.4925], ["N", 0.5, 0.3333, 0.4925], ["N", 0.6667, 0.6667, 0.4925], ["N", 0.8333, 1.0, 0.4925], ["N", 0.6667, 0.1667, 0.4925], ["N", 0.8333, 0.5, 0.4925], ["N", 0.0, 0.8333, 0.4925], ["N", 1.0, 0.3333, 0.4925], ["Ga", 0.1667, 0.6667, 0.4492], ["Ga", 0.3333, 1.0, 0.4492], ["Ga", 0.1667, 0.1667, 0.4492], ["Ga", 0.3333, 0.5, 0.4492], ["Ga", 0.5, 0.8333, 0.4492], ["Ga", 0.5, 0.3333, 0.4492], ["Ga", 0.6667, 0.6667, 0.4492], ["Ga", 0.8333, 1.0, 0.4492], ["Ga", 0.6667, 0.1667, 0.4492], ["Ga", 0.8333, 0.5, 0.4492], ["Ga", 0.0, 0.8333, 0.4492], ["Ga", 1.0, 0.3333, 0.4492], ["N", 0.0, 0.5, 0.435], ["N", 0.1667, 0.8333, 0.435], ["N", 0.0, 0.0, 0.435], ["N", 0.1667, 0.3333, 0.435], ["N", 0.3333, 0.6667, 0.435], ["N", 0.3333, 0.1667, 0.435], ["N", 0.5, 0.5, 0.435], ["N", 0.6667, 0.8333, 0.435], ["N", 0.5, 0.0, 0.435], ["N", 0.6667, 0.3333, 0.435], ["N", 0.8333, 0.6667, 0.435], ["N", 0.8333, 0.1667, 0.435], ["Ga", 0.0, 0.5, 0.3916], ["Ga", 0.1667, 0.8333, 0.3916], ["Ga", 0.0, 0.0, 0.3916], ["Ga", 0.1667, 0.3333, 0.3916], ["Ga", 0.3333, 0.6667, 0.3916], ["Ga", 0.3333, 0.1667, 0.3916], ["Ga", 0.5, 0.5, 0.3916], ["Ga", 0.6667, 0.8333, 0.3916], ["Ga", 0.5, 0.0, 0.3916], ["Ga", 0.6667, 0.3333, 0.3916], ["Ga", 0.8333, 0.6667, 0.3916], ["Ga", 0.8333, 0.1667, 0.3916], ["N", 0.1667, 0.6667, 0.3774], ["N", 0.3333, 1.0, 0.3774], ["N", 0.1667, 0.1667, 0.3774], ["N", 0.3333, 0.5, 0.3774], ["N", 0.5, 0.8333, 0.3774], ["N", 0.5, 0.3333, 0.3774], ["N", 0.6667, 0.6667, 0.3774], ["N", 0.8333, 1.0, 0.3774], ["N", 0.6667, 0.1667, 0.3774], ["N", 0.8333, 0.5, 0.3774], ["N", 0.0, 0.8333, 0.3774], ["N", 1.0, 0.3333, 0.3774], ["H", 0.3333, 1.0, 0.3548], ["H", 0.1667, 0.1667, 0.3548], ["H", 0.3333, 0.5, 0.3548], ["H", 0.5, 0.8333, 0.3548], ["H", 0.6667, 0.6667, 0.3548], ["H", 0.6667, 0.1667, 0.3548], ["H", 0.8333, 0.5, 0.3548], ["H", 0.0, 0.8333, 0.3548], ["H", 1.0, 0.3333, 0.3548], ["Ga", 0.9949, 0.4945, 0.0029], ["Ga", 0.1654, 0.8273, 0.0006], ["Ga", 0.0012, 0.9982, 0.0005], ["Ga", 0.1682, 0.3331, 0.0073], ["Ga", 0.3286, 0.6635, 0.9985], ["Ga", 0.3341, 0.1659, 0.0015], ["Ga", 0.5047, 0.4983, 0.0018], ["Ga", 0.6721, 0.8316, 0.9966], ["Ga", 0.5051, 0.0048, 0.9973], ["Ga", 0.6693, 0.331, 0.9987], ["Ga", 0.8355, 0.6609, 0.9993], ["Ga", 0.8323, 0.1604, 0.9993], ["N", 0.1658, 0.6617, 0.0159], ["N", 0.3346, 0.998, 0.0131], ["N", 0.1666, 0.165, 0.0155], ["N", 0.3365, 0.5007, 0.0142], ["N", 0.5012, 0.8319, 0.0108], ["N", 0.5022, 0.3301, 0.0145], ["N", 0.6696, 0.6666, 0.0135], ["N", 0.8347, 0.9966, 0.0144], ["N", 0.6707, 0.1665, 0.0144], ["N", 0.8293, 0.4942, 0.0162], ["N", 0.0006, 0.8326, 0.0139], ["N", 0.9984, 0.3267, 0.0147], ["Ga", 0.1669, 0.6664, 0.058], ["Ga", 0.3341, 0.9991, 0.0569], ["Ga", 0.1662, 0.1647, 0.0588], ["Ga", 0.3353, 0.5024, 0.0582], ["Ga", 0.501, 0.8339, 0.0556], ["Ga", 0.5015, 0.3329, 0.0576], ["Ga", 0.6684, 0.6682, 0.0569], ["Ga", 0.833, 0.9993, 0.0571], ["Ga", 0.6671, 0.1671, 0.0571], ["Ga", 0.8317, 0.4991, 0.0581], ["Ga", 0.9996, 0.8327, 0.0572], ["Ga", 0.9976, 0.332, 0.0584], ["N", 0.0, 0.5, 0.0717], ["N", 0.1667, 0.8333, 0.0717], ["N", 0.0, 0.0, 0.0717], ["N", 0.1667, 0.3333, 0.0717], ["N", 0.3333, 0.6667, 0.0717], ["N", 0.3333, 0.1667, 0.0717], ["N", 0.5, 0.5, 0.0717], ["N", 0.6667, 0.8333, 0.0717], ["N", 0.5, 0.0, 0.0717], ["N", 0.6667, 0.3333, 0.0717], ["N", 0.8333, 0.6667, 0.0717], ["N", 0.8333, 0.1667, 0.0717], ["Ga", 0.0, 0.5, 0.1151], ["Ga", 0.1667, 0.8333, 0.1151], ["Ga", 0.0, 0.0, 0.1151], ["Ga", 0.1667, 0.3333, 0.1151], ["Ga", 0.3333, 0.6667, 0.1151], ["Ga", 0.3333, 0.1667, 0.1151], ["Ga", 0.5, 0.5, 0.1151], ["Ga", 0.6667, 0.8333, 0.1151], ["Ga", 0.5, 0.0, 0.1151], ["Ga", 0.6667, 0.3333, 0.1151], ["Ga", 0.8333, 0.6667, 0.1151], ["Ga", 0.8333, 0.1667, 0.1151], ["N", 0.1667, 0.6667, 0.1293], ["N", 0.3333, 1.0, 0.1293], ["N", 0.1667, 0.1667, 0.1293], ["N", 0.3333, 0.5, 0.1293], ["N", 0.5, 0.8333, 0.1293], ["N", 0.5, 0.3333, 0.1293], ["N", 0.6667, 0.6667, 0.1293], ["N", 0.8333, 1.0, 0.1293], ["N", 0.6667, 0.1667, 0.1293], ["N", 0.8333, 0.5, 0.1293], ["N", 0.0, 0.8333, 0.1293], ["N", 1.0, 0.3333, 0.1293], ["Ga", 0.1667, 0.6667, 0.1727], ["Ga", 0.3333, 1.0, 0.1727], ["Ga", 0.1667, 0.1667, 0.1727], ["Ga", 0.3333, 0.5, 0.1727], ["Ga", 0.5, 0.8333, 0.1727], ["Ga", 0.5, 0.3333, 0.1727], ["Ga", 0.6667, 0.6667, 0.1727], ["Ga", 0.8333, 1.0, 0.1727], ["Ga", 0.6667, 0.1667, 0.1727], ["Ga", 0.8333, 0.5, 0.1727], ["Ga", 0.0, 0.8333, 0.1727], ["Ga", 1.0, 0.3333, 0.1727], ["N", 0.0, 0.5, 0.1869], ["N", 0.1667, 0.8333, 0.1869], ["N", 0.0, 0.0, 0.1869], ["N", 0.1667, 0.3333, 0.1869], ["N", 0.3333, 0.6667, 0.1869], ["N", 0.3333, 0.1667, 0.1869], ["N", 0.5, 0.5, 0.1869], ["N", 0.6667, 0.8333, 0.1869], ["N", 0.5, 0.0, 0.1869], ["N", 0.6667, 0.3333, 0.1869], ["N", 0.8333, 0.6667, 0.1869], ["N", 0.8333, 0.1667, 0.1869], ["Ga", 0.0, 0.5, 0.2302], ["Ga", 0.1667, 0.8333, 0.2302], ["Ga", 0.0, 0.0, 0.2302], ["Ga", 0.1667, 0.3333, 0.2302], ["Ga", 0.3333, 0.6667, 0.2302], ["Ga", 0.3333, 0.1667, 0.2302], ["Ga", 0.5, 0.5, 0.2302], ["Ga", 0.6667, 0.8333, 0.2302], ["Ga", 0.5, 0.0, 0.2302], ["Ga", 0.6667, 0.3333, 0.2302], ["Ga", 0.8333, 0.6667, 0.2302], ["Ga", 0.8333, 0.1667, 0.2302], ["N", 0.1667, 0.6667, 0.2444], ["N", 0.3333, 1.0, 0.2444], ["N", 0.1667, 0.1667, 0.2444], ["N", 0.3333, 0.5, 0.2444], ["N", 0.5, 0.8333, 0.2444], ["N", 0.5, 0.3333, 0.2444], ["N", 0.6667, 0.6667, 0.2444], ["N", 0.8333, 1.0, 0.2444], ["N", 0.6667, 0.1667, 0.2444], ["N", 0.8333, 0.5, 0.2444], ["N", 0.0, 0.8333, 0.2444], ["N", 1.0, 0.3333, 0.2444], ["H", 0.3333, 1.0, 0.267], ["H", 0.1667, 0.1667, 0.267], ["H", 0.3333, 0.5, 0.267], ["H", 0.5, 0.8333, 0.267], ["H", 0.6667, 0.6667, 0.267], ["H", 0.6667, 0.1667, 0.267], ["H", 0.8333, 0.5, 0.267], ["H", 0.0, 0.8333, 0.267], ["H", 1.0, 0.3333, 0.267], ["O", 0.8259, 0.4555, 0.8289], ["Be", 0.5276, 0.3829, 0.6785], ["O", 0.5474, 0.5229, 0.7897], ["Be", 0.0025, 0.9482, 0.9229], ["O", 0.9584, 0.8709, 0.7093], ["O", 0.459, 0.4207, 0.8401], ["O", 0.7367, 0.9227, 0.796], ["O", 0.2341, 0.0182, 0.7654], ["O", 0.9636, 0.7526, 0.7614], ["O", 0.0151, 0.8137, 0.9158], ["Be", 0.1819, 0.4176, 0.7896], ["O", 0.0208, 0.1818, 0.8826], ["Be", 0.8399, 0.4757, 0.95], ["O", 0.2246, 0.3052, 0.9282], ["O", 0.276, 0.2842, 0.756], ["O", 0.8897, 0.3411, 0.8824], ["O", 0.9497, 0.3008, 0.7005], ["O", 0.2502, 0.1948, 0.8146], ["Be", 0.1596, 0.2118, 0.8963], ["O", 0.1438, 0.6527, 0.9178], ["Ta", 0.0118, 0.5474, 0.8863], ["O", 0.9478, 0.6618, 0.8657], ["Be", 0.038, 0.0232, 0.7203], ["Be", 0.5087, 0.0714, 0.8462], ["Ta", 0.9087, 0.5615, 0.7472], ["Be", 0.6171, 0.7556, 0.7266], ["Be", 0.2917, 0.6722, 0.9281], ["Be", 0.1692, 0.1443, 0.9451], ["O", 0.0003, 0.0029, 0.6597], ["Ta", 0.148, 0.1318, 0.7812], ["Ta", 0.4642, 0.5815, 0.8201], ["O", 0.2688, 0.6222, 0.9598], ["O", 0.3504, 0.0681, 0.7099], ["O", 0.0636, 0.6395, 0.7188], ["O", 0.6543, 0.0949, 0.7049], ["O", 0.8546, 0.7119, 0.8169], ["Be", 0.2361, 0.5574, 0.8531], ["O", 0.9947, 0.955, 0.8044], ["O", 0.723, 0.8576, 0.9574], ["Be", 0.1556, 0.8237, 0.9293], ["O", 0.5707, 0.0245, 0.8143], ["O", 0.5448, 0.0573, 0.9584], ["O", 0.2512, 0.4934, 0.8197], ["O", 0.4638, 0.738, 0.7963], ["Ta", 0.1891, 0.6845, 0.6864], ["O", 0.8128, 0.7239, 0.6618], ["Ta", 0.3121, 0.0765, 0.8861], ["Be", 0.8715, 0.6668, 0.9282], ["O", 0.4187, 0.1534, 0.8494], ["O", 0.0852, 0.5154, 0.6625], ["O", 0.4951, 0.4829, 0.9612], ["Ta", 0.8216, 0.8778, 0.8301], ["Be", 0.6582, 0.6621, 0.6724], ["O", 0.5498, 0.5153, 0.6612], ["O", 0.6198, 0.7626, 0.8954], ["O", 0.1211, 0.2883, 0.6603], ["O", 0.6358, 0.7228, 0.8362], ["O", 0.798, 0.0262, 0.8499], ["Be", 0.8829, 0.395, 0.8051], ["O", 0.876, 0.5243, 0.9152], ["Ta", 0.336, 0.4386, 0.7296], ["Ta", 0.4144, 0.3522, 0.9324], ["O", 0.8252, 0.1281, 0.9586], ["Be", 0.928, 0.8609, 0.6766], ["O", 0.6029, 0.2854, 0.7999], ["O", 0.8226, 0.285, 0.6509], ["O", 0.3942, 0.5906, 0.8638], ["Be", 0.6562, 0.0413, 0.7389], ["O", 0.0602, 0.2556, 0.7847], ["Be", 0.7309, 0.8125, 0.9222], ["Be", 0.8069, 0.958, 0.7629], ["Be", 0.4034, 0.4354, 0.871], ["O", 0.3449, 0.8348, 0.7094], ["O", 0.1885, 0.6761, 0.8558], ["Be", 0.3349, 0.6816, 0.7738], ["O", 0.154, 0.072, 0.9113], ["O", 0.3101, 0.1886, 0.9619], ["O", 0.6683, 0.9446, 0.655], ["Be", 0.0938, 0.1493, 0.6736], ["Be", 0.0935, 0.3852, 0.6825], ["O", 0.1505, 0.1502, 0.7047], ["Be", 0.3058, 0.183, 0.6985], ["Be", 0.6865, 0.3149, 0.8304], ["O", 0.4658, 0.2182, 0.9158], ["O", 0.466, 0.9971, 0.6621], ["O", 0.5808, 0.8781, 0.7298], ["O", 0.2708, 0.5217, 0.7641], ["Be", 0.899, 0.0258, 0.8807], ["O", 0.5157, 0.5905, 0.7366], ["O", 0.7516, 0.6809, 0.9177], ["O", 0.2932, 0.7922, 0.7661], ["O", 0.7429, 0.7822, 0.7494], ["Ta", 0.7792, 0.28, 0.6915], ["Be", 0.3598, 0.2548, 0.84], ["Be", 0.8966, 0.1983, 0.7801], ["O", 0.6676, 0.1956, 0.8534], ["O", 0.1318, 0.4581, 0.8775], ["Be", 0.9572, 0.8044, 0.7931], ["Be", 0.0062, 0.8211, 0.8776], ["Be", 0.8704, 0.6083, 0.8363], ["O", 0.4116, 0.947, 0.8683], ["O", 0.3034, 0.9415, 0.9163], ["Be", 0.8565, 0.008, 0.9485], ["O", 0.5305, 0.0695, 0.7584], ["O", 0.8007, 0.4254, 0.7177], ["Be", 0.0113, 0.3099, 0.8793], ["Be", 0.4751, 0.7144, 0.8869], ["O", 0.6117, 0.7488, 0.691], ["O", 0.1481, 0.7945, 0.6627], ["O", 0.231, 0.4818, 0.7037], ["O", 0.8693, 0.966, 0.9148], ["Be", 0.5767, 0.1362, 0.7902], ["Be", 0.4057, 0.9009, 0.9018], ["Ta", 0.3421, 0.9562, 0.7452], ["O", 0.6822, 0.3372, 0.9575], ["O", 0.6303, 0.3271, 0.6689], ["O", 0.4969, 0.4798, 0.8995], ["O", 0.2943, 0.2553, 0.8757], ["Be", 0.6167, 0.4241, 0.7853], ["O", 0.1685, 0.912, 0.8654], ["O", 0.8504, 0.6209, 0.9617], ["O", 0.9249, 0.9003, 0.8659], ["O", 0.3341, 0.1569, 0.6623], ["O", 0.4171, 0.3468, 0.7045], ["O", 0.0198, 0.0324, 0.959], ["O", 0.7198, 0.52, 0.7603], ["O", 0.9535, 0.476, 0.7764], ["Be", 0.2505, 0.8315, 0.8586], ["Be", 0.7428, 0.1205, 0.8322], ["O", 0.3697, 0.7202, 0.6639], ["Be", 0.5803, 0.1988, 0.9366], ["Be", 0.9029, 0.8342, 0.7416], ["Be", 0.6883, 0.0972, 0.9432], ["Ta", 0.5378, 0.8827, 0.6864], ["Be", 0.1177, 0.6222, 0.9543], ["Be", 0.6406, 0.6132, 0.7599], ["Be", 0.5817, 0.8936, 0.8013], ["Be", 0.7355, 0.2296, 0.8855], ["O", 0.9828, 0.4839, 0.9628], ["O", 0.6654, 0.1527, 0.9135], ["O", 0.1515, 0.7809, 0.962], ["O", 0.8355, 0.2386, 0.8077], ["O", 0.4066, 0.769, 0.9083], ["O", 0.976, 0.0082, 0.7522], ["Be", 0.6261, 0.6294, 0.9], ["O", 0.7963, 0.0965, 0.756], ["Be", 0.3877, 0.0638, 0.6767]]}, "definitions": "The barrier for holes is the channel's valence edge less the insulator's, and that for electrons is the insulator's conduction edge less the channel's. By our own rule, the glass's valence edge passes over one filled level for every 20 anions, which in oxides usually puts it 0.2 to 0.7 eV under the highest, and with nitrogen can put it further. Its conduction edge passes over up to as many empty levels that are spread over fewer than ten atoms.", "run_times": ["r²SCAN and HSE06 on the channel's crystal (4 atoms): 11 s on 16 vCPUs (Intel Xeon).", "melt, quench and vibrations of the glass with PET-MAD, 6 runs (138 atoms): 2,430 to 3,084 s each on 4 vCPUs (AMD EPYC).", "r²SCAN relaxation of the glass in the DFT code, 6 runs (138 atoms): 204 to 614 s each on 16 vCPUs (Intel Xeon).", "levels of the glass in the DFT code, once with HSE06 and twice with dielectric-dependent PBE0, 6 runs (138 atoms): 223 to 727 s each on 16 vCPUs (AMD EPYC, Intel Xeon).", "melt and quench of the insulator on the channel with PET-MAD, 10 runs (315 atoms): 1,153 to 2,003 s each on 16 vCPUs (AMD EPYC, Intel Xeon).", "r²SCAN relaxation of the stack in the DFT code, 10 runs (405 atoms): 455 to 844 s each on 16 vCPUs (Intel Xeon)."]}